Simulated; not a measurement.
{"formula": "Y2Mg3Rh2", "space_group": "C2/m", "property": "optical response and colour of a metal", "method": {"name": "r²SCAN", "program": "dft", "known_error": "In our tests on 21 metals, its reflectance near 633 nm missed the measured one by 4 percentage points in the median, but by 19 to 28 in copper, TiN and AuAl₂, and in an earlier test by 38 in VN."}, "notes": ["The spectrum is that of independent particles, without local fields or spin–orbit coupling. The free electrons' damping isn't calculated, but taken as 0.1 eV. The transitions between bands are smeared by 0.1 eV, and their lifetimes, which would smooth peaks and dips, are left out.", "A reflectance is a flat surface's at normal incidence, and the colour is that of its mirror reflection in daylight. They and ε are means over polarisations. The film is free-standing and has that mean ε, and the sunlight is AM1.5G. The sphere is far smaller than the wavelength, and a value for a range is a mean over photon energy.", "The lowest plasmon is taken as the first energy at which ε₁ rises through zero with an ε₂ under 2, or under 5 if that zero is sharp. The strongest peak of energy loss can lie far higher. Over 8 eV ε₁ often grazes zero, so the plasmon can be many eV wide, and another zero could have counted. Its energy hasn't been tested against measurement."], "structure": {"cell": {"a": 10.138, "b": 4.159, "c": 7.174, "beta": 97.54}, "sites": [["Y", "4i", 0.3743, 0, 0.6302], ["Mg", "2a", 0, 0, 0], ["Mg", "4i", 0.314, 0, 0.1361], ["Rh", "4i", 0.0928, 0, 0.657]], "relaxed_in": "r²SCAN", "starting_structure": "a calculated one from the Alexandria database"}, "values": {"unscreened_plasma_energy_of_free_electrons_eV": 4.07, "least_unscreened_plasma_energy_over_polarisations_eV": 3.14, "polarisation_of_plasmon_and_onset": "in the direction in which the crystal conducts best", "lowest_plasmon_eV": 11.48, "interband_onset_eV": null, "reflectance_percent": {"450 nm": 53, "550 nm": 54, "633 nm": 56, "650 nm": 57}, "permittivity_at_633_nm": {"ε1": -4.3, "ε2": 16}, "interband_ε2": {"0.5 eV": 82, "0.75 eV": 51, "1 eV": 29, "1.25 eV": 22, "1.5 eV": 19, "2 eV": 15, "3 eV": 11, "5 eV": 5.8}, "plasmonic_quality_−ε1/ε2_at_633_nm": 0.28, "colour_CIELAB": {"L*": 79, "a*": 1, "b*": 1, "C*": 1}, "sunlight_absorbed_by_an_opaque_piece_percent": 38, "daylight_through_a_10_nm_film_percent": 28, "width_of_hyperbolic_range_eV": 0.0, "absorption_of_a_small_sphere_in_water_um2_per_um3": {"400 to 700 nm": 19, "700 to 1350 nm": 6.0}, "mean_interband_ε2_from_800_to_2500_nm": 37}, "ground_state": {"method": "r²SCAN", "program": "dft", "energy_above_hull_meV_per_atom": 52, "magnetic_order": "none"}, "notes_on_the_results": {"notes": ["The free electrons' plasma energy is 4.07 eV (4.6 along b, 4.4 at 22° from c and 3.1 at 30° from a). The plasmon is given for light polarised in the direction in which the crystal conducts best. With the transitions between bands, the lowest plasmon lies at 11.48 eV, where that polarisation's ε₁ rises through zero and ε₂, with the free electrons' part, is 0.82.", "For light polarised in the direction in which the crystal conducts best, the ε₂ of the transitions between bands is already over 1 at 0.3 eV, the lowest energy that is looked at, so no onset is given. A clear window, in which it stays under 1 just above the plasmon, is looked for only where the plasmon lies under 5 eV.", "At 633 nm, depending on the polarisation, the reflectance runs from 53 to 59%, a contrast of 7 points by the unrounded values.", "The absorption of a small sphere of it in water has no strong, clear peak between 0.5 and 5 eV, but rises to 92 μm² per μm³ by 5 eV. The sphere's plasmon needs ε₁ near −3.5 and a small ε₂.", "From 1.96 eV to 2.42 eV, ε₁ is negative for one polarisation and positive for another, and that is the widest of several such stretches. But to count as hyperbolic it has to be larger in size than ε₂ in both, and no such range is 0.05 eV wide. Within that stretch it comes nearest at 2.08 eV, where ε is −5.4 + 14i along b and 0.48 + 16i at 8° from a."]}, "run_times": {"this_property": ["r²SCAN single point with independent-particle optics (7 atoms, 432 k-points, 216-point k-mesh for the optics, 108 bands, k·p interpolation between the k-points): 2.1 min on 4 vCPUs (Intel Xeon)."]}}